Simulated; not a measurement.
{"formula": "Fe4As5O13", "space_group": "P-1", "property": "magnetic ground state among collinear orders", "method": {"name": "r²SCAN+U (U = 2.5 eV on Fe)", "program": "dft", "known_error": "On oxides and halides with a U in our tests, it told rightly whether a magnet has a net moment or is an antiferromagnet in 158 of 184, missed measured ordered moments by 0.3 μB on average, and gave an order to 10 of 11 that really have none. Its competing phases and elements may have used any of our builds. Put on one zero, their energies agreed within 0.13 meV per atom in nine of ten, but about one magnetic run in fifty ended in another state."}, "notes": ["The moments are spins alone, and a site's is that within a sphere whose radius is about 0.4 of its atom's shortest bond.", "A label such as Fe1 counts that element's sites, in the structure's order.", "In our tests on oxides, the gap in r²SCAN with a U missed measured ones by 0.5 eV on average, and was about as often too wide as too narrow."], "caution": "Some of these results are doubtful; see the notes after them.", "structure": {"cell": {"a": 9.02, "b": 9.176, "c": 9.186, "alpha": 94.13, "beta": 115.95, "gamma": 112.76}, "sites": [["Fe", "1a", 0, 0, 0], ["Fe", "1b", 0, 0, 0.5], ["Fe", "2i", 0.2669, 0.2016, 0.3827], ["Fe", "2i", 0.3494, 0.3835, 0.8035], ["Fe", "2i", 0.4687, 0.218, 0.106], ["As", "2i", 0.1008, 0.7962, 0.3008], ["As", "2i", 0.161, 0.838, 0.8317], ["As", "2i", 0.2138, 0.4303, 0.0968], ["As", "2i", 0.2962, 0.5506, 0.5399], ["As", "2i", 0.4681, 0.0965, 0.7384], ["O", "2i", 0.0052, 0.1493, 0.3546], ["O", "2i", 0.0186, 0.3665, 0.8914], ["O", "2i", 0.0936, 0.2059, 0.6855], ["O", "2i", 0.14, 0.9697, 0.222], ["O", "2i", 0.1435, 0.2388, 0.148], ["O", "2i", 0.2186, 0.0207, 0.9709], ["O", "2i", 0.2632, 0.0658, 0.5515], ["O", "2i", 0.2922, 0.5656, 0.734], ["O", "2i", 0.3659, 0.9177, 0.8007], ["O", "2i", 0.3724, 0.4105, 0.0378], ["O", "2i", 0.376, 0.3964, 0.5819], ["O", "2i", 0.4739, 0.2441, 0.8762], ["O", "2i", 0.4908, 0.2651, 0.371]], "relaxed_in": "r²SCAN+U (U = 2.5 eV on Fe)", "starting_structure": "a calculated one from the Materials Project"}, "values": {"magnetic_order": "ferrimagnetic", "kind_of_order_is_decided_in_this_method": false, "net_moment_μB_per_formula_unit": 4.0, "magnetisation_T": 0.15, "site_moments_μB": {"Fe1": -3.98, "Fe2": 3.98, "Fe3": 3.94, "Fe4": -3.95, "Fe5": 3.39, "O1": 0.15, "O3": -0.03, "O6": -0.04, "O7": 0.15, "O8": -0.06, "O10": -0.11, "O13": 0.13, "O12": -0.06}, "list_of_orders": [{"order": "spins opposed in none of the Fe2–Fe3 pairs at 3.08 Å, all of the Fe1–Fe3 pairs at 3.11 Å, all of the Fe4–Fe5 pairs at 3.21 Å and all of the Fe5–Fe5 pairs at 4.69 Å", "energy_meV_per_magnetic_atom": -34}, {"order": "the ground state's order (spins opposed in none of the Fe2–Fe3 pairs at 3.08 Å, all of the Fe1–Fe3 pairs at 3.11 Å, all of the Fe4–Fe5 pairs at 3.21 Å and none of the Fe5–Fe5 pairs at 4.69 Å)", "energy_meV_per_magnetic_atom": -34}, {"order": "spins opposed in none of the Fe2–Fe3 pairs at 3.08 Å, none of the Fe1–Fe3 pairs at 3.11 Å, half of the Fe4–Fe5 pairs at 3.21 Å and none of the Fe5–Fe5 pairs at 4.69 Å", "energy_meV_per_magnetic_atom": -33}, {"order": "spins opposed in all of the Fe2–Fe3 pairs at 3.08 Å, all of the Fe1–Fe3 pairs at 3.11 Å, half of the Fe4–Fe5 pairs at 3.21 Å and all of the Fe5–Fe5 pairs at 4.69 Å", "energy_meV_per_magnetic_atom": -31}, {"order": "parallel spins", "energy_meV_per_magnetic_atom": 0}]}, "ground_state": {"method": "r²SCAN+U", "program": "dft", "energy_above_hull_meV_per_atom": 0}, "notes_on_the_results": {"notes": ["By their coarse meshes of k-points, the list's energies can be several meV off.", "The crystal's relaxation began in space group P1 with 44 atoms in the primitive cell, and ended within 0.03 Å of the higher symmetry of space group P-1.", "The magnetic order is undecided, since the lowest states are too close to rank with confidence. One of them has opposed spins and no net moment, and the values are for another. Spins are parallel out to 3.08 Å, and opposed in all of the Fe1–Fe3 pairs at 3.13 Å and in all of the Fe4–Fe5 pairs at 3.23 Å.", "No state is clearly lower than this one, of those found from 57 collinear starts. The list's distances and energies, per Fe, are from rougher runs with fewer k-points, on the structure relaxed from parallel spins. With the two compared states relaxed and with the full k-points, this state lies 36 meV per Fe below parallel spins. The list leaves out further states, from −33 up.", "The electrons with a U may settle in several states, and this is the lowest that a search found in this cell."]}}